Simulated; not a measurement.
{"material": "a (100) superlattice of rutile TiO₂ and GeO₂, with 3 and 3 planes of cations in turn, stress-free", "wanted": "its permittivity, soft modes and gap, as a capacitor's dielectric", "series": ["a (100) superlattice of rutile TiO₂ and another oxide, with 3 and 3 planes of cations in turn, stress-free: that oxide changes", "a (hkl) superlattice of rutile TiO₂ and GeO₂, with 3 and 3 planes of cations in turn, stress-free: the layers' plane changes", "a (100) superlattice of rutile TiO₂ and GeO₂, stress-free: the number of planes of each changes"], "method": "Plane-wave PAW DFT in VASP 6.6.1 (a patched build, r10), at 0 K and without spin, in a neutral periodic cell, Ti₆Ge₆O₂₄. It has a cutoff of 600 eV, mostly the GW potentials, a correction for Pulay stress, and 18 k-points, moved a quarter of a step off Γ. The learned potential PET-MAD searched for distortions from 34 shaken starts, and PBEsol relaxed its lowest minimum. Each functional relaxed the atoms and the lattice itself, and went on downhill wherever a vibration at Γ was unstable, alone or with a strain, whose stiffness was taken from the learned potential. So only distortions with this cell's period were tried. Force constants are by central differences: along all 105 directions in PBEsol, and along the soft and polar ones (14 in r²SCAN+rVV10 and 15 in the LDA) in the others, with PBEsol's between the rest. Optical permittivities and Born charges are by perturbation theory, which VASP doesn't have for meta-GGAs. So each permittivity that is labelled r²SCAN+rVV10 has that functional's structure and forces, but PBEsol's optical part and Born charges on that structure. For fields of 1 MV/cm, the atoms are relaxed at fixed strain under the field's forces on their zero-field Born charges, with the symmetry that the field leaves. Gaps are on a finer mesh through Γ. A hybrid's is for the r²SCAN+rVV10 structure, as PBEsol's gap there plus the hybrid's change from it on a coarse mesh. The dielectric-dependent hybrid is PBE0 with its share of exact exchange set to 1 over PBEsol's mean optical permittivity there. In r²SCAN+rVV10 the force on an atom of Ge has a numerical ripple as it crosses the real-space grid. That was measured by sliding the whole crystal rigidly, at one k-point, and taken off the force constants, though some of it remains in the structure and in the values in a field. ", "definitions": "Permittivities are relative and at fixed strain, for one domain with classical ions at 0 K, and have no part from moving walls, hopping defects or carriers. a, b and c are the conventional axes of the ideal rutile structure, as this cell deforms them. Where it shears them, values along a, b and c are along the three perpendicular directions that lie nearest to them. A mean is a third of the trace. A numerical range is for every force constant being 0.1 eV/Å² stiffer or softer, and a permittivity is given as over a value where a direction that carries a dipole is too flat to resolve. The permittivity between two fields is the change in electric displacement over the change in field, each applied to the relaxed cell. An axis's soft mode is the lowest transverse vibration that gives at least a tenth of the ions' permittivity along it, or else the one that gives most. Where several give about a tenth, a slight change in the forces can change which that is. A negative frequency is an imaginary one. A polar distortion is one that allows a polarisation which the ions on their ideal sites wouldn't, and may be only a dopant's off-centring. Shifts are from the nearest ideal sites, less the anions' mean shift. Their polarisation has no part from the electrons, and includes that of the atoms that move around a dopant or vacancy, which isn't ferroelectricity. Space groups hold within 0.012 Å, and coordinations are Hoppe's effective ones. A cell's framework is the bonds of the cations on Ti's sites, up to 1.3 times each one's mean length. The cell counts as its phase while it keeps most of the ideal framework's bonds, gains few others, and keeps roughly its shape, so it may be tilted, distorted, or rebuilt around a dopant.", "known_errors": ["Against measurements, where the first method is judged by marks that were set beforehand. In these checks alone, a cell with any polar distortion counts as having a 1/ε of 0, since none of the measured crystals is ferroelectric.", "1/ε of rutile, anatase, SnO₂ and GeO₂ at room temperature, in r²SCAN+rVV10, PBEsol and the LDA: 7 values are off by a mean 27%, 31% and 21%, or with signs −23%, −31% and −19% (mark 20%). That misses.", "1/ε of rutile, titanates and BaZrO₃ under 50 K, in r²SCAN+rVV10, PBEsol and the LDA: 6 values are off by a mean 32%, 49% and 31%, or with signs −27%, −49% and −2.7% (mark 20%). That misses.", "1/ε between undoped oxides or their axes, in r²SCAN+rVV10, PBEsol and the LDA: 20 changes are off by 23%, 24% and 26% of their mean size (mark 50%); the sign is right in 20, 20 and 20 of 20 (mark 80%). That passes. Scored again afterwards, with each polar cell's own permittivity: 20 changes are off by 24%, 26% and 26% of their mean size; the sign is right in 20, 19 and 20 of 20.", "SrTiO₃'s permittivity between ±1 MV/cm at room temperature, from a fit that is probably extrapolated, and which of two directions in rutile a field lowers more, in r²SCAN+rVV10, PBEsol and the LDA: 1 value is off by 39%, 54% and 17%, or with signs 39%, 54% and 17% (mark 30%); the sign is right in 1, 1 and 1 of 1 (mark 100%). That misses.", "Undoped oxides' soft modes at room temperature, in r²SCAN+rVV10, PBEsol and the LDA: 11 values are off by a mean 17%, 27% and 15%, or with signs −14%, −27% and −9% (mark 15%). That misses.", "Undoped oxides' lattice constants at room temperature, in r²SCAN+rVV10, PBEsol and the LDA: 12 values are off by a mean 0.2%, 0.3% and 1.2%, or with signs −0.2%, −0.3% and −1.2% (mark 0.5%). That passes.", "Undoped oxides' optical permittivity, which for the first method is PBEsol's on its structure, in r²SCAN+rVV10, PBEsol and the LDA: 7 values are off by a mean 15%, 16% and 15%, or with signs 15%, 16% and 15% (mark 10%). That misses.", "Undoped oxides' gaps, mostly optical ones, in HSE06, the dielectric-dependent hybrid, r²SCAN+rVV10, PBEsol and the LDA: 18 values are off by a mean 8%, 6%, 29%, 42% and 40%, or with signs −2.6%, 3.0%, −29%, −42% and −40% (mark 10%); 11 changes are off by 38%, 20%, 38%, 48% and 43% of their mean size (mark 50%); the sign is right in 10, 11, 10, 9 and 10 of 11 (mark 80%). That passes.", "No superlattice has a check against measurements.", "Undoped rutile TiO₂ is much too soft here. Its permittivity in r²SCAN+rVV10 is about 270 along a and 440 along c, against a measured 90 and 167 at room temperature, and 115 and 251 at 4 K (Samara and Peercy). So it probably turns polar too readily with strain or dopants. In PBEsol even the stress-free crystal distorts, by its vibration at (½, ½, ¼), which the real one doesn't.", "A ferroelectric cell's permittivity is that of one frozen domain. So a dopant or strain that makes it more polar can lower it here, and yet raise it at room temperature, by bringing the Curie point nearer. No such permittivity has a check against measurements.", "A finer k-mesh moved a soft mode's force constant by up to 0.1 eV/Å² in rutile, anatase and SrTiO₃, which is about 3% of a permittivity of 100, and 30% of one of 1,000. Equivalent axes can differ by as much. Four cases were repeated whole on finer meshes, which moved their gaps by under 1%.", "In the first 63 repeats in Quantum ESPRESSO, with other potentials, PBEsol's 1/ε differed by a median 3%. Soft crystals differed more: KTaO₃'s permittivity was about 330 here and 2,500 there, and BaO's 109 and 75.", "The learned potential slightly favours polar forms. Of the first 135 cells that were searched again from another seed, two ended lower, by 1 and 4 meV per formula unit. "], "static_permittivity_normal_to_the_layers": {"r²SCAN+rVV10": 26.9, "PBEsol": 30.3, "LDA": 26.7}, "static_permittivity_along_a_b_c": {"r²SCAN+rVV10": [26.9, 41.1, 113], "PBEsol": [30.3, 47.9, 204], "LDA": [26.7, 39.9, 112]}, "mean_static_permittivity": {"r²SCAN+rVV10": 60.2, "PBEsol": 94.1, "LDA": 59.4}, "principal_static_permittivities": {"r²SCAN+rVV10": [26.1, 41.9, 113], "PBEsol": [29.6, 48.5, 204], "LDA": [26.1, 40.5, 112]}, "optical_permittivity_along_a_b_c": {"PBEsol on the r²SCAN+rVV10 structure": [5.54, 5.71, 6.8], "PBEsol": [5.55, 5.71, 6.82], "LDA": [5.48, 5.68, 6.76]}, "normal to the layers": {"static_permittivity's_numerical_range": {"r²SCAN+rVV10": [26.6, 27.1], "PBEsol": [30.0, 30.6], "LDA": [26.5, 26.9]}, "permittivity_between_fields_of_±1_MV_per_cm": {"r²SCAN+rVV10": 26.3, "PBEsol": 30.2, "LDA": 26.7}, "polarisation_gained_in_each_field_uC_per_cm2": {"r²SCAN+rVV10": [2.24, 2.24], "PBEsol": [2.58, 2.58], "LDA": [2.27, 2.27]}, "energy_stored_in_each_field_J_per_cm3": {"r²SCAN+rVV10": [1.12, 1.12], "PBEsol": [1.29, 1.29], "LDA": [1.13, 1.13]}}, "soft_mode_along_a_b_c_per_cm": {"r²SCAN+rVV10": [273, 206, 90], "PBEsol": [253, 196, 72], "LDA": [269, 222, 92]}, "its_share_of_the_ions'_permittivity": {"r²SCAN+rVV10": [0.82, 0.11, 0.39], "PBEsol": [0.85, 0.34, 0.57], "LDA": [0.8, 0.74, 0.38]}, "the_cell's_lowest_and_highest_optical_vibration_per_cm": {"PBEsol": [72, 802]}, "gap_eV": {"r²SCAN+rVV10": 2.05, "PBEsol": 1.59, "LDA": 1.61, "HSE06": 3.31, "dielectric-dependent hybrid": 3.23}, "dielectric-dependent_hybrid's_share_of_exact_exchange": 0.166, "space_group": {"r²SCAN+rVV10": "P2/m", "PBEsol": "P2/m", "LDA": "P2/m"}, "a_b_c_A": {"r²SCAN+rVV10": [4.51, 4.487, 2.909], "PBEsol": [4.523, 4.507, 2.907], "LDA": [4.483, 4.463, 2.888]}, "angles_deg": {"r²SCAN+rVV10": [90.0, 90.0, 89.9], "PBEsol": [90.0, 90.0, 89.9], "LDA": [90.0, 90.0, 89.9]}, "volume_per_formula_unit_A3": {"r²SCAN+rVV10": 29.44, "PBEsol": 29.63, "LDA": 28.89}, "mean_polar_shift_of_Ti_along_a_b_c_A": {"r²SCAN+rVV10": [0.0, 0.0, 0.0], "PBEsol": [0.0, 0.0, 0.0], "LDA": [0.0, 0.0, 0.0]}, "what_explains_them_in_r²SCAN+rVV10": {"by_element": {"Ti": {"mean_bond_A": 1.945, "shortest_bond_A": 1.92, "coordination": 6.0, "largest_shift_A": 0.09, "mean_PBEsol_born_charge_along_a_b_c_e": [4.77, 5.62, 7.65]}, "Ge": {"mean_bond_A": 1.897, "shortest_bond_A": 1.893, "coordination": 6.0, "largest_shift_A": 0.09, "mean_PBEsol_born_charge_along_a_b_c_e": [5.16, 4.46, 4.46]}, "O": {"largest_shift_A": 0.11, "mean_PBEsol_born_charge_along_a_b_c_e": [-2.48, -2.52, -3.03]}}, "framework's_bonds": {"ideal": 72, "lost": 0, "new": 0}, "valence_edge": {"over_the_mean_potential_at_the_oxygen_cores_eV": 122.99, "elements'_shares": {"O": 0.99}}, "conduction_edge": {"over_the_mean_potential_at_the_oxygen_cores_eV": 125.05, "elements'_shares": {"Ti": 0.81, "Ge": 0.1, "O": 0.09}}}, "changes": {"from": "rutile TiO₂, stress-free", "1000 over the mean static permittivity": {"r²SCAN+rVV10": 13.5, "PBEsol": 8.5, "LDA": 12.7, "methods_agree_on_the_sign": "yes"}, "the gap, in eV": {"r²SCAN+rVV10": -0.16, "PBEsol": -0.28, "LDA": -0.23, "HSE06": -0.09, "dielectric-dependent hybrid": 0.23, "methods_agree_on_the_sign": "no"}}, "r²SCAN+rVV10_structure": {"cell_A": [[0.005, 4.487, 0.0], [0.0, 0.0, 5.817], [13.531, 0.016, 0.0]], "fractional_positions": {"Ti": "0.9979 0.0000 0.9934; 0.5000 0.2500 0.1667; 0.9979 0.5000 0.9934; 0.5000 0.7500 0.1667; 0.0021 0.0000 0.3400; 0.0021 0.5000 0.3400", "Ge": "0.5002 0.2500 0.5067; 0.5002 0.7500 0.5067; 0.0000 0.0000 0.6667; 0.4998 0.2500 0.8266; 0.0000 0.5000 0.6667; 0.4998 0.7500 0.8266", "O": "0.2957 0.0000 0.1018; 0.7043 0.0000 0.2315; 0.7986 0.2500 0.0585; 0.2014 0.2500 0.2748; 0.2957 0.5000 0.1018; 0.7043 0.5000 0.2315; 0.7986 0.7500 0.0585; 0.2014 0.7500 0.2748; 0.3094 0.0000 0.4432; 0.6905 0.0000 0.5707; 0.7952 0.2500 0.4061; 0.1882 0.2500 0.6024; 0.3094 0.5000 0.4432; 0.6905 0.5000 0.5707; 0.7952 0.7500 0.4061; 0.1882 0.7500 0.6024; 0.3095 0.0000 0.7626; 0.6906 0.0000 0.8901; 0.8118 0.2500 0.7309; 0.2048 0.2500 0.9273; 0.3095 0.5000 0.7626; 0.6906 0.5000 0.8901; 0.8118 0.7500 0.7309; 0.2048 0.7500 0.9273"}}, "run_times": ["a search with the learned potential PET-MAD, 3 runs (24 to 36 atoms): 45 to 119 s each on 16 vCPUs (AMD EPYC).", "PBEsol relaxation in VASP, 2 runs (36 atoms): 511 to 695 s each on 32 vCPUs (AMD EPYC).", "PBEsol forces on displaced atoms in VASP, 4 runs (36 atoms): 1,218 to 1,849 s each on 32 vCPUs (AMD EPYC, Intel Xeon).", "r²SCAN+rVV10 relaxation in VASP, 3 runs (36 atoms): 1,956 to 2,684 s each on 32 vCPUs (AMD EPYC).", "PBEsol permittivity and Born charges by perturbation theory in VASP, 2 runs (36 atoms): 2,124 to 2,724 s each on 32 vCPUs (AMD EPYC).", "r²SCAN+rVV10 forces on displaced atoms in VASP, 5 runs (36 atoms): 1,015 to 1,713 s each on 32 vCPUs (AMD EPYC, Intel Xeon).", "r²SCAN+rVV10 forces on a crystal that slides across the grid in VASP, 6 runs (24 to 36 atoms): 154 to 628 s each on 16 vCPUs (AMD EPYC, Intel Xeon).", "r²SCAN+rVV10 relaxation under constant forces in VASP (36 atoms): 1,749 s on 32 vCPUs (AMD EPYC).", "r²SCAN+rVV10 levels on a fine mesh in VASP (36 atoms): 627 s on 32 vCPUs (AMD EPYC).", "PBEsol relaxation under constant forces in VASP (36 atoms): 495 s on 32 vCPUs (AMD EPYC).", "PBEsol levels on a fine mesh in VASP, 2 runs (36 atoms): 309 to 384 s each on 32 vCPUs (AMD EPYC).", "LDA relaxation in VASP (36 atoms): 1,082 s on 32 vCPUs (AMD EPYC).", "LDA forces on displaced atoms in VASP, 3 runs (36 atoms): 371 to 1,200 s each on 32 vCPUs (AMD EPYC).", "LDA permittivity and Born charges by perturbation theory in VASP (36 atoms): 2,654 s on 32 vCPUs (AMD EPYC).", "LDA relaxation under constant forces in VASP (36 atoms): 416 s on 32 vCPUs (AMD EPYC).", "LDA levels on a fine mesh in VASP (36 atoms): 317 s on 32 vCPUs (AMD EPYC).", "HSE06 single point in VASP, 3 runs (24 to 36 atoms): 557 to 2,171 s each on 32 vCPUs (AMD EPYC, Intel Xeon).", "dielectric-dependent hybrid single point in VASP (36 atoms): 1,330 s on 32 vCPUs (AMD EPYC).", "PBEsol relaxation in VASP, 6 runs (24 atoms): 185 to 577 s each on 16 vCPUs (AMD EPYC, Intel Xeon).", "PBEsol forces on displaced atoms in VASP, 9 runs (24 atoms): 512 to 931 s each on 16 vCPUs (AMD EPYC, Intel Xeon).", "r²SCAN+rVV10 relaxation in VASP, 4 runs (24 atoms): 936 to 1,492 s each on 16 vCPUs (AMD EPYC, Intel Xeon).", "PBEsol permittivity and Born charges by perturbation theory in VASP, 2 runs (24 atoms): 937 to 1,226 s each on 16 vCPUs (AMD EPYC).", "r²SCAN+rVV10 forces on displaced atoms in VASP, 4 runs (24 atoms): 676 to 924 s each on 16 vCPUs (AMD EPYC, Intel Xeon).", "LDA relaxation in VASP, 2 runs (24 atoms): 311 to 877 s each on 16 vCPUs (AMD EPYC).", "LDA forces on displaced atoms in VASP, 2 runs (24 atoms): 286 to 407 s each on 16 vCPUs (AMD EPYC, Intel Xeon).", "PBEsol levels on a fine mesh in VASP, 2 runs (24 atoms): 126 to 295 s each on 16 vCPUs (AMD EPYC, Intel Xeon)."]}